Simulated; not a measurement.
{"formula": "Ga2AtBr", "space_group": "C2/m", "property": "refractive index and optical absorption", "method": {"name": "r²SCAN+rVV10 by independent particles, moved to HSE06's gap, without excitons, local fields, phonons or spin–orbit coupling", "program": "dft", "known_error": "In our tests on 54 crystals with direct gaps over 1.2 eV, it missed the refractive index measured below the gap by 3% on average, while Abbe numbers were about a quarter too high, and absorption near the edge was often only half the measured."}, "notes": ["Local fields would lower the index and the absorption most for light polarised perpendicular to its layers. In our tests on four layered semiconductors, that index less the one within the layers was 0.2 to 0.6 too high, so a large birefringence may be half the real one, and a small one many times too small or of the wrong sign. If p, d or f levels of At form a band edge, spin–orbit coupling mixes them, which can brighten a weak or forbidden transition, though not one that parity forbids, and can shrink the spread between polarisations.", "The onsets share the error of HSE06's gap. We have no test against measurement on compounds of Po or At, and in our tests on 56 of Tl, Pb or Bi, HSE06 without spin–orbit coupling missed the measured gap by 0.5 eV on average, and was usually too wide.", "Coordinates of k are in the reciprocal axes of the conventional cell.", "The remaining notes are on the crystal's structure and ground state.", "Nearly all the compounds of At from which the hull is built are copies of like elements' compounds, so a missing competing phase is likelier than usual.", "Spin–orbit coupling, left out unless a result names it, is strong in At. In our r²SCAN tests it raised four astatides' formation energies by 0.2 eV per At atom, lowered KAtF₄'s by as much, and narrowed the astatides' gaps by up to 0.9 eV.", "The ground state's two gaps alone don't show whether spin–orbit coupling has inverted the bands.", "With spin–orbit coupling a gap in r²SCAN+rVV10 is usually too narrow, unless the bands are inverted, so it needn't be nearer the real one than the gap without."], "caution": "Some of these results are doubtful; see the notes after them.", "structure": {"cell": {"a": 8.748, "b": 4.594, "c": 14.344, "beta": 103.89}, "sites": [["Ga", "4i", 0.2015, 0, 0], ["Ga", "4i", 0.2949, 0, 0.4997], ["At", "4i", 0.4375, 0, 0.3407], ["Br", "4i", 0.0523, 0, 0.1329]], "relaxed_in": "r²SCAN+rVV10", "starting_structure": "a guess, made by putting other elements into another crystal's structure, with its cell estimated from like compounds, by learned potentials and a fit to DFT's volumes"}, "values": {"refractive_index_at_long_wavelengths": 2.71, "electronic_permittivity": 7.37, "refractive_index_at_589_nm": 2.29, "refractive_index_at_589_nm_by_polarisation": {"along b": 2.23, "at 10° from c": 2.53, "nearly perpendicular to the bc plane": 2.59}, "birefringence_at_long_wavelengths": 0.922, "birefringence_at_589_nm": 0.36, "abbe_number": null, "onset_of_direct_absorption_at_1_per_μm_eV": 1.17, "onset_above_band_gap_eV": 0.28, "onset_of_direct_absorption_at_10_per_μm_eV": 1.45, "direct_absorption_at_589_nm_per_μm": 13, "efficiency_of_an_ideal_solar_cell_0.5_μm_thick_by_direct_absorption_percent": 23.2}, "ground_state": {"method": "r²SCAN+rVV10", "program": "dft", "energy_above_hull_meV_per_atom": 18, "magnetic_order": "none"}, "notes_on_the_results": {"notes": ["Every transition is moved up by 0.48 eV, which makes the least direct gap 1.02 eV, as in HSE06. The band gap in HSE06 is 0.90 eV, and without phonons nothing is absorbed between the two.", "The transition across r²SCAN+rVV10's least direct gap, at the zone-boundary point k = (1, 0, 0), is weak: its Kane energy 2|p|²/m is 0.02 eV, as a mean over polarisations. The first transition at that point whose mean Kane energy is 1 eV or more lies 0.17 eV higher.", "Some polarisation reaches 1 per μm at 1.16 eV, and at 2.94 eV all of them do, a spread of 1.78 eV. The first polarisation lies along b and the last nearly perpendicular to the ab plane, 90° apart.", "Up to 8 eV, the mean ε₂, smoothed by 0.1 eV, has peaks of 5.7 at 1.6 eV, 9.4 at 5.2 eV and 7.2 at 6.1 eV.", "Light of 589 nm lies above the direct gap, so the index there is the real part of a complex one, which we haven't tested and which can change fast with the wavelength. The mean index rises by 0.0199 from 656 to 486 nm, for an Abbe number of 64.9, which doesn't count, since the crystal absorbs at or near those wavelengths.", "Sunlight (AM1.5G) offers 52.1 mA/cm² above the band gap of 0.90 eV, of which a film 500 nm thick on a mirror, with no reflection at its front, absorbs 41.6 by direct transitions. With only the radiative loss of a perfect absorber with that gap, a film's efficiency would be 23.2%.", "Spin–orbit coupling, which is left out, narrows the least direct gap by 0.24 eV, and may move the onsets by as much.", "Spin–orbit coupling may invert these bands, which would make this spectrum's edge false.", "The remaining notes are on the crystal's structure and ground state.", "The crystal's relaxation began in space group P-1 with 8 atoms in the primitive cell, and ended within 0.03 Å of the higher symmetry of space group C2/m.", "In r²SCAN+rVV10, a gap as narrow as this crystal's is often half the real one, or less."]}, "run_times": {"this_property": ["HSE06 single point with band energies (8 atoms, 60 k-points, bands at 2 k-points): 57 s on 32 vCPUs (Intel Xeon).", "r²SCAN+rVV10 single point with independent-particle optics, 2 runs (8 atoms, 112 k-points): 27 s (1 k-point for the optics, 14 empty bands) and 6.3 min (49 empty bands, k·p interpolation between the k-points) on 16 vCPUs (Intel Xeon).", "Together these used 2.3 vCPU-hours."]}}